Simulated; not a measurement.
{"formula": "Li2MnCr(PO4)2", "space_group": "P2_1/m", "property": "Bader charges", "method": {"name": "r²SCAN+U (U = 1.7 eV on Mn and 1 eV on Cr), with Bader's analysis of the density", "program": "our DFT code", "known_error": "In our tests on over 100 crystals, our DFT code's and VASP's mean charges of an element differed by 0.01 e in the median, and by about 0.3 e at most, in perchlorates, where our DFT code's match a calculation with all the electrons."}, "notes": ["A Bader charge is not an oxidation state: in a salt it's usually smaller, and in an alloy it also counts how the atoms share the space.", "Our own script averages the atoms' charges, and gives any maximum of the density on a bond between two like atoms of a non-metal or metalloid to those atoms.", "The remaining notes are on the crystal's structure and ground state.", "In our tests on oxides, the gap in r²SCAN with a U missed measured ones by 0.5 eV on average, and was about as often too wide as too narrow.", "r²SCAN+U can choose the wrong magnetic order, or give one to a crystal that really has none."], "values": {"mean_charges_e": {"Li": 0.91, "Mn": 1.6, "Cr": 1.55, "P": 3.86, "O": -1.59}, "mean_basin_volumes_Å3": {"Li": 3.2, "Mn": 10.4, "Cr": 10.8, "P": 2.8, "O": 14.6}}, "structure": {"cell": {"a": 4.721, "b": 6.2, "c": 10.245, "beta": 91.65}, "sites": [["Li", "2a", 0, 0, 0], ["Li", "2d", 0.5, 0, 0.5], ["Mn", "2e", 0.0329, 0.25, 0.2825], ["Cr", "2e", 0.4429, 0.25, 0.7848], ["P", "2e", 0.5809, 0.25, 0.089], ["P", "2e", 0.9037, 0.25, 0.5956], ["O", "2e", 0.2295, 0.25, 0.6043], ["O", "2e", 0.2581, 0.25, 0.0912], ["O", "2e", 0.6943, 0.25, 0.9485], ["O", "2e", 0.7854, 0.25, 0.4536], ["O", "4f", 0.2239, 0.5489, 0.3382], ["O", "4f", 0.2812, 0.5533, 0.8405]], "relaxed_in": "r²SCAN+U (U = 1.7 eV on Mn and 1 eV on Cr)", "starting_structure": "a calculated one from the Materials Project"}, "ground_state": {"method": "r²SCAN+U", "program": "our DFT code", "energy_above_hull_meV_per_atom": 23, "magnetic_order": "antiferromagnetic"}, "run_times": {"this_property": ["Our DFT code, r²SCAN+U single point with Bader charges (56 atoms, 70 k-points, spin-polarised): 74 s on 16 vCPUs (Intel Xeon)."]}}